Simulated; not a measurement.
{"formula": "MnSc3S6", "space_group": "R3", "property": "magnetic moments under pressure", "method": {"name": "r²SCAN, from cells of slightly less and more volume with the shape and atoms relaxed, at 0 K", "program": "dft", "known_error": "In our tests of r²SCAN on three strongly magnetic metals, the net moment's fall with pressure was within 12% of the measured one in two of them, but three times too small in YFe₂, and in 29 crystals whose d ln m/d ln V was 1 or more, another meta-GGA found no magnetic order in half, and typically differed by a factor of two in the rest."}, "notes": ["The remaining notes are on the crystal's structure and ground state.", "Without a U, r²SCAN can turn an insulating sulfide or selenide with moments into a metal, as r²SCAN did GaV₄S₈ in our tests, though most such metals had no gap in HSE06 either.", "r²SCAN can give a metal moments that are too large, or that the real one lacks, and can choose the wrong order."], "caution": "Some of these results are doubtful; see the notes after them.", "values": {"log_moment_slope_with_log_volume": 0.48, "hydrostatic_bulk_modulus_GPa": 82.5}, "structure": {"cell": {"a": 6.367, "c": 17.399}, "sites": [["Mn", "3a", 0, 0, 0], ["Sc", "3a", 0, 0, 0.191], ["Sc", "3a", 0, 0, 0.4985], ["Sc", "3a", 0, 0, 0.6898], ["S", "9b", 0.0048, 0.6983, 0.0917], ["S", "9b", 0.0114, 0.3587, 0.2613]], "relaxed_in": "r²SCAN", "starting_structure": "a calculated one from the Alexandria database"}, "ground_state": {"method": "r²SCAN", "program": "dft", "energy_above_hull_meV_per_atom": 94, "magnetic_order": "ferromagnetic"}, "notes_on_the_results": {"notes": ["With 2% less and more volume (steps of 0.02 in ln V), and the shape and atoms relaxed, in the same magnetic order, the pressure changes by +1.72 and −1.58 GPa, which is a bulk modulus of 82.5 GPa. Each 1% of volume changes a by 0.33% and c by 0.33%.", "The integral of the spin density's size, which is 0.46 μB per atom, changes by −0.91% when squeezed and by +0.99% when stretched, so d ln m/d ln V is 0.48. The net moment doesn't change.", "Its elastic constants didn't settle whether the structure is mechanically stable, and these results are for it with its symmetry kept.", "The remaining notes are on the crystal's structure and ground state.", "The Mn ions lie on a symmetry axis and, by a rough count from the net moment, may have their d level partly filled. Uniform strains that split it led to no clearly lower state, but no run started from a Jahn–Teller distortion that alternates from ion to ion. So r²SCAN could have missed a gap that needs such a distortion, or an order of the orbitals or charges."]}, "run_times": {"this_property": ["r²SCAN relaxation in a fixed cell, 5 runs (10 atoms, 448 k-points, spin-polarised): from 21 s (1 step) to 42 s (4 steps) on 16 vCPUs (AMD EPYC), summing to 2.5 min."]}}